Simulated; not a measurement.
{"formula": "Na2PuO3", "space_group": "C2/c", "property": "effective masses", "method": {"name": "r²SCAN without spin–orbit coupling or phonons, as the bare bands' conductivity masses, averaged over each edge's carriers at 300 K", "program": "The DFT code and BoltzTraP2 26.3.1"}, "notes": ["A carrier's mass is the harmonic mean over directions.", "The distance to the next band is the least at one k-point, among the states within 0.1 eV of the edge.", "The masses are averaged over magnetic domains.", "A density-of-states mass is that of one band with both spins which would hold as many carriers.", "The moments are held in their order, which a real crystal may have lost at 300 K. Another order, even of nearly the same energy, can halve or double a heavy mass.", "Values are capped at 50 mₑ. A heavier mass is only rough, and the interpolation's noise can make it far too light.", "In reality an actinide's 5f bands are much changed by spin–orbit coupling and by correlation, which are left out, so the figures for any edge that is made of them are only a rough guide.", "Coordinates of k are in the reciprocal axes of the conventional cell.", "The remaining notes are on the crystal's structure and ground state.", "A partly filled 5f shell has several states in r²SCAN, and a calculation can end in one that is up to 0.1 eV per atom above the lowest, with another gap and another ranking of the magnetic orders.", "r²SCAN puts the filled 5f levels of plutonium too high and the empty ones too low, so the real gap may be much wider than r²SCAN's, as it was by 1.5 to 2 eV in our tests of three dioxides.", "r²SCAN can choose the wrong magnetic order, or give one to a crystal that really has none."], "caution": "Some of these results are doubtful; see the notes after them.", "values": {"electron_mass_mₑ": 8.9, "electron_masses_by_direction_mₑ": {"along a": 5.5, "along b": 7.0, "normal to the ab plane": "over 50"}, "electron_density_of_states_mass_mₑ": 9.6, "effective_density_of_conduction_states_at_300_K_per_cm3": 7.5e+20, "conduction_bottom_at": "near k = (0.11, 0.26, 0.4)", "distance_to_the_next_conduction_band_of_its_spin_eV": 0.0, "distance_to_the_conduction_bottom_of_the_other_spin_eV": 1.22, "hole_mass_mₑ": 3.4, "hole_masses_by_direction_mₑ": {"along b": 1.8, "along a": 3.2, "normal to the ab plane": "over 50"}, "hole_density_of_states_mass_mₑ": 5.5, "effective_density_of_valence_states_at_300_K_per_cm3": 3.3e+20, "valence_top_at": "zone-boundary point k = (0, 1, 0)", "distance_to_the_next_valence_band_of_its_spin_eV": 0.0, "distance_to_the_valence_top_of_the_other_spin_eV": 2.22}, "structure": {"cell": {"a": 5.93, "b": 10.339, "c": 11.127, "beta": 100.48}, "sites": [["Na", "4c", 0.25, 0.25, 0], ["Na", "4e", 0, 0.5849, 0.25], ["Na", "8f", 0.2362, 0.4216, 0.4997], ["Pu", "4e", 0, 0.2506, 0.25], ["Pu", "4e", 0, 0.9182, 0.25], ["O", "8f", 0.0996, 0.0841, 0.1417], ["O", "8f", 0.1427, 0.4029, 0.1388], ["O", "8f", 0.1451, 0.2332, 0.6416]], "relaxed_in": "r²SCAN", "starting_structure": "a guess, made by putting other elements into another crystal's structure, and relaxing or resizing it with learned potentials"}, "ground_state": {"method": "r²SCAN", "program": "dft", "energy_above_hull_meV_per_atom": 0, "magnetic_order": "ferromagnetic", "kind_of_order_is_decided_in_this_method": false}, "notes_on_the_results": {"notes": ["Electrons, whose edge lies at a point near k = (0.11, 0.26, 0.4): 5.48 mₑ along a, 6.96 along b and 110 normal to the ab plane, with a harmonic mean of 8.94. Their density-of-states mass, that of one band with both spins which would hold as many carriers as all their valleys do, is 9.59 mₑ. At the edge's own wavevector, the next band of its spin lies 0.02 eV higher. Among the states within 0.1 eV of the edge, that vertical distance falls to zero. The other spin's edge lies about 1.22 eV higher.", "Holes, whose edge lies at the zone-boundary point k = (0, 1, 0): 1.80 mₑ along b, 3.25 along a and 78 normal to the ab plane, with a harmonic mean of 3.42. Their density-of-states mass, that of one band with both spins which would hold as many carriers as all their valleys do, is 5.54 mₑ. At the edge's own wavevector, the next band of its spin lies 0.03 eV lower. Among the states within 0.1 eV of the edge, that vertical distance falls to zero. The other spin's edge lies about 2.22 eV lower.", "HSE06 puts the conduction bottom at zone-boundary point k = (0, 0, 0.5), so the electrons' masses may differ from these.", "HSE06 puts the valence top at zone-boundary point k = (0.5, 0.5, −0.5), so the holes' masses may differ from these.", "The gap of these bands, 0.79 eV, is well under HSE06's, 2.80, so their edges may be other states than the real ones, or have other shapes.", "The remaining notes are on the crystal's structure and ground state.", "The ground state's moments on plutonium are the spins alone, without the orbital moments that spin–orbit coupling brings. The real moments on plutonium, and their order, may be quite different, or they may vanish.", "The magnetic order is undecided, since the lowest states are too close to rank with confidence.", "A distortion to a lower symmetry strains the crystal by up to 0.4%, which is averaged out in the structure that is given."], "on_the_method": {"known_error": "We have no test on magnets or on bands as narrow as its electrons' and holes', whose masses depend strongly on the functional, and whose real carriers often hop as small polarons."}}, "run_times": {"this_property": ["r²SCAN single point with band energies, 5 runs (24 atoms, 147 k-points, spin-polarised): from 8.8 min (bands at 86 k-points) to 14 min (bands at 320 k-points) on 16 vCPUs (Intel Xeon), summing to 54 min.", "r²SCAN single point with band energies (24 atoms, 147 k-points, bands at 269 k-points, spin-polarised): 7.6 min on 32 vCPUs (Intel Xeon).", "BoltzTraP2, band interpolation and Boltzmann transport (24 atoms, 13 bands, 614 irreducible k-points): 10 s on 4 vCPUs (Intel Xeon).", "Together these used 19 vCPU-hours."]}}